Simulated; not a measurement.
{"material": "amorphous Hf₅₆Lu₄₄ oxide", "family": "amorphous high-κ oxides", "design": {"base": "Hf", "second": "Lu", "second_percent": 44, "third": null, "third_percent": 0, "fourth": null, "fourth_percent": 0, "nitrogen": 0}, "nominal_atomic_percent": {"Hf": 20.14, "Lu": 15.83, "O": 64.03}, "method": "One cell of this glass, which learned potentials quenched from the melt and DFT then relaxed. One cell's values scatter about the glass's. Springs kept the hot anions from pairing. So fast a quench leaves more disorder than a real glass has, and the composition may really crystallise or unmix. VASP then calculated the cells in r²SCAN+rVV10 at one k-point, without spin. A cell counts as relaxed if no force is over 0.15 eV/Å. A learned potential proposes how the ions follow a strain or a field, and directions in which it slides are pinned. That can leave one cell's modulus a fifth too high. The moduli are Voigt's averages, an upper bound. Neighbours are counted within 1.32 times the cation's usual distance to its three nearest anions, and their means are over the cations. The mean bond length averages each kind of bond's median. The formation energy is from the elements' crystals and molecules, whose runs had their own cutoff and k-meshes, with no correction. The electrons' responses are plain r²SCAN's. The spectrum is of independent electrons on a finer mesh, with the empty bands raised by HSE06's shift. Tauc's line is fitted where α is 30,000 to 200,000 per cm, and no gap is given where it ends well below the cells' lowest transitions. The index is at 633 nm, from ε∞ in a finite field, with that spectrum's dispersion.", "check_against_measurements": {"summary": "Against measurements on dense films and bulk glasses of oxides and oxynitrides, this method's mean error, and its root-mean-square error in a change, were: density 1% low and 5% (45 cases); Young's modulus 18% low and 21% (29 cases); index 1% high and 3% (34 cases); dielectric constant κ 3% low and 37% (76 cases); Tauc gap 13% low and 23% (31 cases, and 1 with no value). Over amorphous materials of all sorts, they were 1% high and 2% for 50 bond lengths, and 1% high and 13% for 53 coordination numbers. No formation energy or thermal conductivity was compared.", "properties": {"density": {"bar": "met", "least_change_taken_as_resolved": "12%"}, "Young's modulus": {"bar": "missed, with an error in a change of 21% (23% among films), against a bar of 11% and 64% for predicting no change", "least_change_taken_as_resolved": "26%"}, "refractive index": {"bar": "missed, with an error in a change of 4.1% among films, against a bar of 3.5% and 19% for predicting no change", "least_change_taken_as_resolved": "7%"}, "dielectric constant κ": {"bar": "missed, with an error in a change of 37% (45% among films), against a bar of 15% and 90% for predicting no change", "least_change_taken_as_resolved": "57%"}, "Tauc gap": {"bar": "missed, with an error in a change of 23%, against a bar of 9% and 39% for predicting no change", "least_change_taken_as_resolved": "26%"}, "mean bond length": {"bar": "missed, with an error in a change of 2.7% among films, against a bar of 2% and 22% for predicting no change", "least_change_taken_as_resolved": "4%"}, "mean coordination number": {"bar": "missed, with an error in a change of 13% (15% among films), against a bar of 10% and 69% for predicting no change", "least_change_taken_as_resolved": "17%"}}}, "atoms_in_the_cell": {"Hf": 20, "Lu": 16, "O": 64}, "density_g_per_cm3": 9.419, "youngs_modulus_gpa": 145.529, "mean_coordination": 6.222, "mean_bond_length_angstrom": 2.159, "formation_energy_ev_per_atom": -3.767, "static_dielectric_constant": 18.564, "refractive_index": 2.044, "tauc_gap_ev": 5.544, "bulk_modulus_gpa": 121.486, "shear_modulus_gpa": 55.958, "electronic_dielectric_constant": 4.061, "hse06_gap_between_levels_at_gamma_ev": 5.183, "failures": [], "structure_from_the_learned_potential": {"cubic_cell_side_angstrom": 10.969, "positions_angstrom": {"Hf": [[2.727, 9.492, 1.604], [5.521, 6.873, 0.224], [5.598, 0.68, 0.029], [0.71, 2.531, 5.5], [10.528, 7.183, 7.979], [1.699, 4.425, 2.611], [3.254, 9.71, 4.831], [4.749, 4.668, 8.834], [10.408, 2.346, 9.059], [7.791, 4.918, 9.361], [3.615, 1.542, 2.784], [6.135, 1.594, 5.03], [9.0, 3.844, 3.353], [8.758, 7.544, 4.575], [1.193, 7.381, 5.013], [6.393, 9.658, 2.492], [4.348, 9.725, 8.584], [10.164, 8.363, 1.722], [7.823, 8.83, 10.042], [10.753, 5.105, 0.163]], "Lu": [[1.67, 4.595, 8.001], [5.183, 6.73, 6.379], [0.335, 10.339, 10.052], [5.564, 4.03, 1.772], [0.485, 1.006, 1.958], [2.434, 2.041, 10.505], [8.461, 1.974, 0.801], [9.101, 0.167, 3.958], [4.021, 6.811, 3.272], [3.824, 4.016, 5.15], [2.232, 7.187, 10.533], [7.237, 9.281, 6.828], [10.623, 10.073, 6.688], [8.934, 4.237, 6.393], [3.532, 1.582, 7.483], [7.496, 1.212, 8.334]], "O": [[2.276, 10.955, 3.087], [3.443, 7.763, 5.512], [3.724, 5.258, 7.203], [9.599, 1.899, 2.737], [7.621, 3.569, 1.959], [6.882, 2.014, 10.23], [1.99, 2.548, 1.605], [1.006, 8.636, 0.729], [10.518, 3.883, 4.786], [10.383, 1.302, 10.966], [3.439, 3.218, 9.018], [1.199, 1.144, 8.833], [8.549, 5.522, 4.495], [1.039, 6.277, 6.829], [6.01, 4.713, 10.556], [10.236, 7.696, 6.02], [3.537, 10.43, 6.922], [4.528, 10.694, 1.629], [4.214, 0.675, 9.413], [5.53, 8.338, 7.837], [4.017, 6.21, 9.84], [9.725, 6.72, 0.585], [2.182, 2.745, 4.032], [3.767, 7.738, 1.122], [10.579, 4.298, 2.059], [8.688, 8.579, 8.235], [2.318, 3.035, 6.577], [1.331, 9.388, 5.522], [5.814, 6.175, 1.969], [0.385, 8.96, 8.433], [1.564, 5.635, 0.988], [4.951, 8.907, 3.628], [3.059, 9.034, 9.814], [10.4, 10.233, 2.544], [6.598, 0.381, 6.631], [8.877, 9.676, 5.479], [3.638, 4.68, 2.417], [10.636, 7.431, 3.495], [8.376, 3.113, 8.154], [10.853, 3.351, 7.292], [5.039, 2.655, 6.437], [10.709, 0.838, 5.368], [1.863, 0.105, 0.481], [7.916, 2.751, 4.942], [6.439, 5.069, 7.833], [9.429, 9.433, 0.001], [2.06, 5.668, 4.19], [5.078, 5.574, 4.667], [7.187, 0.251, 1.214], [9.132, 5.701, 8.054], [8.19, 8.598, 2.862], [6.954, 0.134, 3.821], [9.527, 0.544, 8.381], [5.096, 2.758, 3.602], [6.519, 10.34, 9.361], [6.327, 8.727, 0.578], [0.652, 6.161, 9.431], [9.231, 3.821, 10.435], [0.876, 3.584, 9.922], [4.278, 0.574, 4.561], [7.307, 6.86, 10.029], [4.52, 2.194, 0.916], [7.048, 7.618, 5.608], [2.344, 8.393, 3.301]]}}, "structure_relaxed_by_dft": {"cubic_cell_side_angstrom": 10.924, "positions_angstrom": {"Hf": [[2.742, 9.435, 1.592], [5.476, 6.855, 0.177], [5.577, 0.677, 0.028], [0.696, 2.527, 5.488], [10.506, 7.141, 7.935], [1.669, 4.403, 2.609], [3.202, 9.695, 4.823], [4.761, 4.614, 8.742], [10.372, 2.318, 9.019], [7.768, 4.896, 9.353], [3.582, 1.552, 2.757], [6.104, 1.617, 5.003], [8.971, 3.876, 3.348], [8.701, 7.532, 4.551], [1.178, 7.349, 4.976], [6.356, 9.612, 2.465], [4.359, 9.661, 8.595], [10.104, 8.334, 1.723], [7.797, 8.788, 9.99], [10.724, 5.076, 0.151]], "Lu": [[1.697, 4.557, 7.97], [5.13, 6.724, 6.346], [0.34, 10.282, 10.038], [5.541, 4.03, 1.733], [0.497, 0.99, 1.991], [2.45, 2.011, 10.427], [8.44, 1.975, 0.807], [9.019, 0.239, 3.98], [3.994, 6.783, 3.242], [3.803, 4.02, 5.076], [2.209, 7.162, 10.467], [7.188, 9.25, 6.82], [10.549, 10.024, 6.717], [8.875, 4.235, 6.386], [3.628, 1.519, 7.336], [7.443, 1.218, 8.284]], "O": [[2.288, 10.892, 3.092], [3.409, 7.724, 5.463], [3.717, 5.228, 7.136], [9.592, 1.936, 2.739], [7.597, 3.577, 1.96], [6.85, 2.027, 10.189], [1.988, 2.552, 1.583], [0.991, 8.607, 0.74], [10.487, 3.907, 4.768], [10.353, 1.291, 0.008], [3.457, 3.167, 8.916], [1.169, 1.099, 8.775], [8.477, 5.51, 4.513], [1.053, 6.248, 6.791], [5.972, 4.695, 10.487], [10.182, 7.654, 5.99], [3.531, 10.275, 6.913], [4.518, 10.691, 1.637], [4.23, 0.678, 9.343], [5.543, 8.236, 7.907], [3.987, 6.171, 9.739], [9.684, 6.694, 0.552], [2.12, 2.715, 3.986], [3.742, 7.665, 1.121], [10.528, 4.322, 2.059], [8.703, 8.565, 8.19], [2.338, 2.976, 6.524], [1.297, 9.353, 5.505], [5.807, 6.171, 1.927], [0.459, 8.881, 8.435], [1.584, 5.602, 0.971], [4.851, 8.933, 3.577], [3.113, 9.048, 9.916], [10.317, 10.192, 2.578], [6.453, 0.371, 6.619], [8.818, 9.632, 5.451], [3.625, 4.634, 2.459], [10.563, 7.363, 3.469], [8.376, 3.093, 8.154], [10.82, 3.349, 7.267], [5.119, 2.739, 6.433], [10.648, 0.842, 5.388], [1.885, 0.104, 0.494], [7.924, 2.671, 4.922], [6.473, 5.025, 7.776], [9.374, 9.406, 0.02], [2.061, 5.615, 4.206], [5.105, 5.557, 4.625], [7.162, 0.253, 1.227], [9.107, 5.686, 8.052], [8.122, 8.526, 2.811], [6.862, 0.118, 3.824], [9.467, 0.515, 8.336], [5.093, 2.727, 3.556], [6.512, 10.299, 9.297], [6.247, 8.732, 0.527], [0.658, 6.103, 9.38], [9.206, 3.788, 10.412], [0.89, 3.549, 9.879], [4.153, 0.68, 4.684], [7.287, 6.833, 9.996], [4.482, 2.199, 0.876], [6.957, 7.643, 5.532], [2.281, 8.337, 3.277]]}}, "run_times": ["melt and quench on the learned potential PET-MAD-S 1.6 (with VASP's single points, to correct its pressure), 6 runs (100 to 103 atoms): 9,512 to 12,890 s each on 4 vCPUs (AMD EPYC).", "r²SCAN+rVV10 relaxation in VASP, 6 runs (100 to 103 atoms): 1,650 to 9,046 s each on 16 vCPUs (AMD EPYC, Intel Xeon).", "r²SCAN response to a field in VASP, 4 runs (100 to 103 atoms): 1,679 to 4,085 s each on 16 vCPUs (AMD EPYC, Intel Xeon).", "r²SCAN+rVV10 force constants in VASP, 4 runs (100 to 103 atoms): 1,022 to 2,123 s each on 16 vCPUs (AMD EPYC).", "r²SCAN+rVV10 elastic constants in VASP, 6 runs (100 to 103 atoms): 1,650 to 4,106 s each on 16 vCPUs (AMD EPYC, Intel Xeon).", "HSE06 levels in VASP, 4 runs (100 to 103 atoms): 619 to 1,090 s each on 16 vCPUs (AMD EPYC, Intel Xeon).", "r²SCAN optical spectrum in VASP, 4 runs (100 to 103 atoms): 948 to 1,807 s each on 16 vCPUs (AMD EPYC, Intel Xeon)."]}